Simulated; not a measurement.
{"formula": "Ti2Fe4Ga3", "space_group": "P-3m1", "property": "orbital make-up of the electronic states", "method": {"name": "r²SCAN, with Löwdin's projections of the states", "program": "our DFT code", "known_error": "In our tests on 61 crystals, our DFT code and VASP agreed within 0.05 eV on a centre and 1 point on a share nine times in ten, but another choice of orbitals often changes a share by 10 to 60% of itself, and typically moves a centre by 0.1 eV, or by 0.3 for an early metal's d and 0.7 for a metal's p."}, "notes": ["Our DFT code projects the states on free atoms' orbitals, made orthogonal by Löwdin's method, and our own script averages over energy, so counts and shares are approximate.", "A shell's centre is the mean energy of the middle 80% of its filled states, over all its element's atoms, and its marks are the means around their 10% and 90% points. Its count includes its share of the bonds, so a formally empty shell has one too.", "Energies are from the Fermi level, and states are counted down to −12 eV, or −17 for Ti 3d, Ga 4s and Ga 4p. A shell may have gaps between its marks, so its centre is a mean and needn't be a level. Weight in a distant band can pull a mark far out, and the centre too.", "Densities of states are of both spins, and are converged to about 5%, except beside narrow peaks and in dips. Those at the Fermi level are averaged over about 0.1 eV, so beside a steep edge they take in its tail.", "The rest of the states lies in shells that aren't named, such as most elements' outer s, or in no orbital, as between the atoms. Most metals' empty p shells aren't projected on, so their neighbours' counts and shares take in part of that weight.", "The remaining notes are on the crystal's structure and ground state.", "r²SCAN puts the magnetic metals Cr, Fe and Co too low in energy beside many of their compounds, so one that has been made can seem unstable, most of all where that element is among its competing phases.", "r²SCAN can give a metal moments that are too large, or that the real one lacks, and can choose the wrong order."], "caution": "The crystal's structure or ground state is in some doubt; see the notes after the results.", "structure": {"cell": {"a": 4.205, "c": 7.709}, "sites": [["Ti", "2d", "1/3", "2/3", 0.2142], ["Fe", "2c", 0, 0, 0.3443], ["Fe", "2d", "1/3", "2/3", 0.8969], ["Ga", "1a", 0, 0, 0], ["Ga", "2d", "1/3", "2/3", 0.5787]], "relaxed_in": "r²SCAN", "starting_structure": "a calculated one from the Alexandria database"}, "values": {"filled_shells": {"Ti 3d": {"electrons_per_atom": 3.0, "centre_eV": -1.77, "lower_mark_eV": -4.7, "upper_mark_eV": -0.4}, "Fe 3d": {"electrons_per_atom": 6.9, "centre_eV": -1.94, "lower_mark_eV": -3.7, "upper_mark_eV": -0.5}, "Ga 4s": {"electrons_per_atom": 1.1, "centre_eV": -7.4, "lower_mark_eV": -9.7, "upper_mark_eV": -3.3}, "Ga 4p": {"electrons_per_atom": 2.6, "centre_eV": -3.55, "lower_mark_eV": -7.1, "upper_mark_eV": -1.1}}, "states_at_the_fermi_level_per_eV_per_atom": 0.51, "mean_states_per_eV_per_atom_in_ranges_from_the_fermi_level": {"−1.5 to 0 eV": 1.14, "−0.3 to 0 eV": 0.63, "0 to 0.3 eV": 0.47, "0 to 1.5 eV": 0.47}, "shares_at_the_fermi_level_percent": {"Fe 3d": 65, "Ti 3d": 19, "Ga 4p": 9, "Ga 4s": 1, "the rest": 6}, "states_at_the_fermi_level_per_eV_per_atom_of_its_element": {"Ti 3d": 0.43, "Fe 3d": 0.75, "Ga 4s": 0.014, "Ga 4p": 0.14}}, "ground_state": {"method": "r²SCAN", "program": "our DFT code", "energy_above_hull_meV_per_atom": 101, "magnetic_order": "antiferromagnetic"}, "notes_on_the_results": {"notes": ["Within 1.5 eV of the Fermi level the density of states, per eV and atom and averaged over about 0.1 eV, is highest (1.49) at −0.90 eV. Within 1.5 eV of the Fermi level it is lowest (0.28) at +0.65 eV.", "The remaining notes are on the crystal's structure and ground state.", "In its magnetic order, a distortion strains the crystal by up to 0.8% and shifts atoms by up to 0.08 Å, which is averaged out in the structure that is given."]}, "run_times": {"this_property": ["Our DFT code, r²SCAN single point with density of states (18 atoms, 486 k-points, 2,560-point k-mesh for the density of states, spin-polarised): 3.0 min on 16 vCPUs (AMD EPYC)."]}}